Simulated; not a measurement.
{"formula": "Hf2Ni3IrSi4", "space_group": "P-4m2", "property": "electric field gradients and quadrupole couplings", "method": {"name": "r²SCAN", "program": "our DFT code", "known_error": "These runs use's own PAW data, which differ from the ground state's."}, "notes": ["The gradients are for atoms at rest. Vzz is the tensor's principal value of largest size. A coupling is the size of eQVzz/h, for the isotope's tabulated quadrupole moment Q (Stone, IAEA, INDC(NDS)-0833, 2021). A site's number counts its element's sites in the structure's order.", "Spin–orbit coupling is left out, which can move the gradients at and beside Hf and Ir. In our tests it moved some heavy elements' by next to nothing, and Bi's in Bi₂Se₃ by over half."], "caution": "Some of these results are doubtful; see the notes after them.", "values": {"sites": {"Hf": {"Vzz_1e21_V_per_m2": 11.0, "asymmetry": 0.06, "isotope": "177Hf", "quadrupole_coupling_size_MHz": 898, "highest_NQR_line_MHz": 192}, "Ni1": {"Vzz_1e21_V_per_m2": -1.02, "asymmetry": 0.0, "isotope": "61Ni", "quadrupole_coupling_size_MHz": 3.99, "highest_NQR_line_MHz": 2.0}, "Ni2": {"Vzz_1e21_V_per_m2": 0.57, "asymmetry": 0.36, "isotope": "61Ni", "quadrupole_coupling_size_MHz": 2.23, "highest_NQR_line_MHz": 1.14}, "Ir": {"Vzz_1e21_V_per_m2": -9.47, "asymmetry": 0.0, "Vzz_axis": "along c", "isotope": "191Ir", "quadrupole_coupling_size_MHz": 187, "highest_NQR_line_MHz": 93.4}, "Si1": {"Vzz_1e21_V_per_m2": -2.45, "asymmetry": 0.0}, "Si2": {"Vzz_1e21_V_per_m2": -2.56, "asymmetry": 0.0}, "Si3": {"Vzz_1e21_V_per_m2": -2.08, "asymmetry": 0.99}}}, "structure": {"cell": {"a": 3.735, "c": 9.856}, "sites": [["Hf", "2g", 0, 0.5, 0.2496], ["Ni", "1a", 0, 0, 0], ["Ni", "2g", 0, 0.5, 0.6325], ["Ir", "1b", 0.5, 0.5, 0], ["Si", "1c", 0.5, 0.5, 0.5], ["Si", "1d", 0, 0, 0.5], ["Si", "2g", 0, 0.5, 0.8549]], "relaxed_in": "r²SCAN", "starting_structure": "a calculated one from the Alexandria database"}, "ground_state": {"method": "r²SCAN", "program": "our DFT code", "energy_above_hull_meV_per_atom": 21, "magnetic_order": "none"}, "notes_on_the_results": {"notes": ["By Löwdin's projections in our DFT code, Ir's d orbitals hold 8.09 electrons, and dxy + dx²−y² − (dxz + dyz)/2 − dz² is +0.04, with z along the axis of Vzz. These counts move charge from anions to cations, so they compare only between sites with like neighbours, and to about 0.03 electron. A positive imbalance makes Vzz more positive, but uneven p orbitals, which aren't counted, often outweigh it.", "The gradient at Ir is less sure than the known error says.", "The gradient at Ni1 and Ni2 is less sure than the known error says. In our repeats of gradients over 0.3 × 10²¹ V/m² that passed our other checks, our DFT code's and VASP's sizes differed by over a quarter at 17 of 48 sites of Ni, against 4% of the sites of most other elements.", "At Hf, Ni1, Ni2, Si1, Si2 and Si3, a coarser mesh of k-points may change the gradient by up to a quarter, or by 0.04 × 10²¹ V/m² where it is small.", "Where the asymmetry is near 1, Vzz's sign and axis say little."]}, "run_times": {"this_property": ["Our DFT code, r²SCAN single point with electric field gradients (10 atoms, 2,890 k-points): 88 s on 4 vCPUs (Intel Xeon).", "Our DFT code, r²SCAN single point with electric field gradients on a coarser k-mesh as a check (10 atoms, 1,352 k-points): 1.7 min on 4 vCPUs (Intel Xeon).", "Our DFT code, r²SCAN single point (10 atoms, 845 k-points): 59 s on 4 vCPUs (AMD EPYC).", "Together these used 17 vCPU-minutes."]}}